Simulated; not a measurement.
{"formula": "ThHfN2Se", "space_group": "P2_1/m", "property": "electric field gradients and quadrupole couplings", "method": {"name": "r²SCAN", "program": "dft", "known_error": "In our tests on 74 crystals, 83 quadrupole couplings of various elements lay typically 10% from the measured ones, and within 25% four times in five, though small ones can be far off."}, "notes": ["The gradients are for atoms at rest. Vzz is the tensor's principal value of largest size. A coupling is the size of eQVzz/h, for the isotope's tabulated quadrupole moment Q (Stone, IAEA, INDC(NDS)-0833, 2021). A site's number counts its element's sites in the structure's order.", "Spin–orbit coupling is left out, which can move the gradients at and beside Th and Hf. In our tests it moved some heavy elements' by next to nothing, and Bi's in Bi₂Se₃ by over half.", "We haven't compared a gradient at Th with measurement, so the known error doesn't cover it.", "The remaining notes are on the crystal's structure and ground state.", "The gap in r²SCAN is typically 20 to 30% too narrow, by our tests."], "values": {"sites": {"Th": {"Vzz_1e21_V_per_m2": 16.1, "asymmetry": 0.76, "isotope": "229Th", "quadrupole_coupling_size_MHz": 1214, "highest_NQR_line_MHz": 334}, "Hf": {"Vzz_1e21_V_per_m2": 34.7, "asymmetry": 0.18, "isotope": "177Hf", "quadrupole_coupling_size_MHz": 2825, "highest_NQR_line_MHz": 604}, "N1": {"Vzz_1e21_V_per_m2": 1.23, "asymmetry": 0.63, "Vzz_axis": "along c", "isotope": "14N", "quadrupole_coupling_size_MHz": 0.61, "highest_NQR_line_MHz": 0.553}, "N2": {"Vzz_1e21_V_per_m2": 0.95, "asymmetry": 0.74, "Vzz_axis": "along a", "isotope": "14N", "quadrupole_coupling_size_MHz": 0.47, "highest_NQR_line_MHz": 0.44}, "Se": {"Vzz_1e21_V_per_m2": 4.15, "asymmetry": 0.65}}}, "structure": {"cell": {"a": 7.193, "b": 4.138, "c": 7.718, "beta": 117.47}, "sites": [["Th", "2e", 0.2301, 0.25, 0.0512], ["Hf", "2e", 0.6868, 0.25, 0.5553], ["N", "2e", 0.3655, 0.25, 0.4025], ["N", "2e", 0.8627, 0.25, 0.8644], ["Se", "2e", 0.7379, 0.25, 0.2381]], "relaxed_in": "r²SCAN", "starting_structure": "a calculated one from the Alexandria database"}, "ground_state": {"method": "r²SCAN", "program": "dft", "energy_above_hull_meV_per_atom": 44, "magnetic_order": "none"}, "notes_on_the_results": {"notes": ["By Löwdin's projections, N1's p orbital along the axis of Vzz holds 1.39 electrons, and the two across it 1.42 each on average; N2's p orbital along the axis of Vzz holds 1.38 electrons, and the two across it 1.38 each on average. These counts move charge from anions to cations, so they compare only between sites with like neighbours, and to about 0.03 electron. In our tests an imbalance of under 0.2 electron followed the gradient poorly."]}, "run_times": {"this_property": ["r²SCAN single point with electric field gradients (10 atoms, 180 k-points): 11 s on 4 vCPUs (AMD EPYC).", "r²SCAN single point (10 atoms, 180 k-points): 14 s on 4 vCPUs (AMD EPYC).", "Together these used 1.7 vCPU-minutes."]}}